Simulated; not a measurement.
{"material": "amorphous SiO₂/largely crystalline HfO₂ with an oxide layer of 50% Mo and 50% Tm", "family": "dipole layers between amorphous silica and largely crystalline hafnia", "design": {"dopant": "Mo", "codopant": "Tm", "share": 50}, "added_cations_1e14_per_cm2": {"Mo": 3.63, "Tm": 3.63}, "method": "Learned potentials made this structure. NEP89 quenched the two films, and PET-MAD relaxed them, and then, with every mass set to 25 u, melted the middle of the stack at 5000 K, held it at 3200 K for 4.5 ps, cooled it to 1400 K in 9 ps and then to 100 K, and relaxed it. r²SCAN in our DFT code at 500 eV (PAW, Γ point, dipole correction) then relaxed it for up to 12 steps, towards 0.12 eV/Å. Atoms tagged 0 stayed where the potentials put them, and those tagged 2 moved as one body. The undoped stacks' and crystalline oxides' values were calculated beforehand in our DFT code, with the same PAW files. A threshold shift is the vacuum step of a blank, which is the same stack with a layer of HfO₂, less this stack's. The learned potential is poor for open 4f shells, so it melted Lu in place of Tm, and only the DFT relaxation tells the two apart. There Tm is trivalent, with its 4f electrons held in the core, so their levels are left out of the gap.", "check_against_measurements": "This method missed its check: for six elements, differences between mean shifts were 0.32 V off, where 0.25 was allowed and predicting no change gives 0.44. That supports a large change's direction, and not its size. The other quantities are unchecked. No measured shift was compared for Mo. No measured shift was compared for Tm.", "limits": "There is no silicon channel, gate metal or fixed charge, and the layer was put at the interface by hand. The potentials have no explicit long-range electrostatics. PET-MAD's energies favour large dipoles more than r²SCAN's do, so it probably exaggerates differences between layers. The slab's free faces can set its gap. The melt's height is fixed by an assumed volume for each oxide, which the added thickness mostly repeats.", "note": "This is one small glass. Its step scatters from glass to glass by 0.6 to 1.2 V, depending on the layer, so only the mean of many is a prediction. A state's shares are as our DFT code divides it among the atoms, and another division would give other shares.", "caution": "Some of these results are doubtful; see the notes after them.", "zero_of_the_shifts": "The blank only adds HfO₂ to HfO₂, which should shift nothing, yet its vacuum step lies 0.26 ± 0.05 V from that of the stack with no layer, for an unknown cause. So the zero of these shifts is unsure by about that much, and those from the blank were mostly more negative than the measured ones. This layer's mean shift is negative from the blank and positive from the stack with no layer, so the calculation doesn't show which way it moves a threshold.", "threshold_shift_of_all_cells_V": {"mean": -0.023, "standard_error": 0.073, "cells": 126, "mean_from_the_stack_with_no_layer": 0.239}, "r2SCAN": {"vacuum_step_hafnia_less_silica_eV": -0.666, "slab_gap_eV": 2.503, "highest_filled_state_shares": {"Si": 0.0, "O": 0.95, "Hf": 0.04, "Tm": 0.0, "Mo": 0.0}, "lowest_empty_state_shares": {"Si": 0.01, "O": 0.36, "Hf": 0.01, "Tm": 0.0, "Mo": 0.61}, "threshold_shift_V": -1.355, "largest_force_left_eV_per_angstrom": 0.099, "dopants": {"Mo": {"effective_coordination_number": 4.08, "oxygen_bond_angstrom": 1.803, "share_of_its_oxygens_on_Si": 0.18, "share_of_its_oxygens_on_Hf": 0.41}, "Tm": {"effective_coordination_number": 4.66, "oxygen_bond_angstrom": 2.154, "share_of_its_oxygens_on_Si": 0.25, "share_of_its_oxygens_on_Hf": 0.56}}, "Si_O_Si_bridges": 45, "oxygens_on_one_Si": 6, "O_O_bonds": 0}, "structure_from_the_learned_potentials": {"cell_angstrom": [10.5, 10.5, 30.0], "elements": "Si O O Si O O Si O O O O O O O O O O O Si Si O Si O O O O Si Si O O Si O O Si Si O Si O Si Si O O O O Si Si O O O O O O O Si Si O O O Si Si Si O O Si O O O Si O O O Si O Hf Hf O Hf O O O Hf O O Hf O O O O O O Hf Hf Hf O O O O Hf O Hf Hf O O Hf Hf O O Hf O Hf Hf O Hf O Hf O Hf O O O O O Hf O O Hf O O O Hf O O O O O O O O O O O Hf O Hf O O Tm O O O O O Tm Mo O O O O O Mo Tm O O Mo O O O Tm O Mo", "tags": "11011001011100100110111101100100010001010000011110010010001101101000101011122212211221222112121122221112122112222112111122112212112121122122111211111111111111111111111111", "positions_angstrom": [[4.264, 9.331, 12.765], [3.621, 6.69, 9.814], [6.627, 9.704, 5.447], [9.286, 1.698, 11.932], [8.497, 6.51, 11.907], [6.718, 4.893, 7.641], [4.509, 2.993, 8.354], [5.895, 2.934, 9.191], [7.6, 8.615, 7.738], [10.116, 0.44, 12.534], [5.722, 6.112, 11.531], [6.547, 10.25, 9.874], [5.556, 5.339, 5.303], [1.045, 4.351, 5.964], [3.71, 9.944, 9.952], [8.348, 3.036, 8.304], [1.243, 9.675, 5.578], [7.535, 4.884, 10.11], [1.718, 4.748, 12.08], [0.204, 8.68, 6.354], [3.894, 7.982, 11.989], [6.292, 0.594, 11.304], [2.991, 10.449, 12.272], [0.545, 5.821, 12.429], [4.457, 6.346, 7.423], [7.762, 1.232, 11.682], [4.153, 6.54, 11.341], [7.862, 9.688, 6.524], [9.864, 2.401, 6.267], [1.355, 4.205, 10.574], [4.021, 10.445, 8.463], [7.293, 3.114, 5.856], [2.915, 6.08, 5.33], [0.941, 2.791, 9.937], [3.371, 5.82, 8.486], [4.822, 3.277, 6.774], [7.117, 3.914, 8.884], [9.011, 9.498, 9.788], [1.555, 5.878, 6.22], [7.226, 6.279, 10.903], [3.652, 4.265, 8.903], [3.831, 10.454, 5.343], [1.917, 5.953, 7.801], [3.85, 1.557, 8.553], [6.113, 4.17, 6.302], [2.398, 0.04, 10.721], [7.107, 7.616, 10.004], [1.921, 3.469, 13.013], [5.18, 1.738, 11.431], [1.891, 1.73, 6.196], [5.171, 9.845, 7.482], [2.07, 1.654, 10.532], [8.015, 0.734, 7.012], [0.844, 2.901, 6.7], [10.068, 7.016, 11.907], [9.223, 9.119, 5.846], [2.683, 10.059, 7.628], [0.941, 3.118, 8.314], [10.479, 8.85, 9.558], [7.515, 9.026, 9.341], [2.395, 0.167, 6.141], [3.211, 5.436, 12.052], [5.727, 9.926, 12.335], [8.362, 2.306, 6.833], [1.092, 9.736, 10.332], [4.749, 7.971, 5.424], [0.517, 7.113, 5.962], [4.431, 6.442, 5.809], [10.466, 7.419, 10.349], [0.293, 8.938, 7.961], [10.035, 2.25, 10.58], [5.069, 9.499, 5.883], [7.407, 0.247, 20.502], [6.353, 2.096, 20.582], [0.927, 2.237, 20.541], [3.593, 9.116, 22.877], [4.71, 7.367, 23.166], [6.075, 0.364, 24.638], [5.032, 7.391, 20.989], [3.591, 5.621, 22.878], [4.708, 0.366, 23.163], [0.204, 2.941, 18.742], [6.606, 0.338, 16.453], [7.374, 9.11, 24.267], [3.593, 2.118, 22.876], [10.084, 7.48, 20.891], [8.843, 5.613, 22.878], [6.119, 2.11, 22.68], [8.518, 0.36, 24.689], [1.82, 6.002, 16.076], [9.177, 7.483, 18.774], [2.125, 9.114, 24.271], [0.96, 5.643, 20.596], [3.269, 3.868, 24.69], [9.359, 2.895, 13.093], [4.931, 3.813, 21.034], [8.518, 3.859, 24.688], [4.708, 3.869, 23.164], [8.523, 7.362, 24.695], [7.37, 2.11, 24.264], [6.398, 9.041, 20.627], [7.334, 5.082, 18.658], [2.175, 3.989, 20.73], [2.122, 2.117, 24.266], [0.729, 4.658, 17.47], [0.826, 3.867, 24.64], [8.845, 9.11, 22.877], [1.038, 8.978, 20.533], [5.076, 2.2, 18.988], [9.962, 7.362, 23.169], [9.958, 3.862, 23.164], [0.874, 9.105, 22.687], [7.373, 5.611, 24.267], [0.18, 0.348, 20.884], [6.21, 5.556, 20.463], [3.274, 7.369, 24.697], [3.939, 0.403, 19.095], [7.441, 3.865, 20.813], [3.341, 0.568, 17.142], [4.92, 0.386, 21.042], [6.121, 9.108, 22.683], [6.081, 7.362, 24.64], [7.378, 0.226, 18.179], [2.542, 3.524, 17.46], [6.076, 3.865, 24.638], [2.122, 5.617, 24.27], [5.654, 9.611, 18.802], [0.869, 2.11, 22.682], [7.791, 2.088, 18.883], [8.834, 3.745, 19.298], [6.12, 5.612, 22.682], [2.151, 7.232, 20.914], [0.871, 5.611, 22.684], [10.1, 3.797, 21.074], [2.838, 9.412, 19.782], [3.269, 0.368, 24.688], [8.842, 2.109, 22.874], [8.946, 9.853, 14.853], [0.831, 7.361, 24.645], [0.827, 0.366, 24.639], [2.632, 1.779, 19.689], [3.572, 3.757, 19.265], [2.037, 5.667, 18.789], [9.959, 0.361, 23.164], [5.931, 4.968, 16.325], [3.864, 1.781, 14.639], [4.764, 0.135, 15.657], [10.209, 6.628, 17.073], [0.933, 8.624, 15.366], [0.867, 0.64, 14.86], [8.7, 9.338, 18.34], [7.668, 7.096, 17.044], [3.53, 7.294, 19.327], [10.41, 9.85, 14.069], [7.45, 7.356, 20.076], [4.715, 5.479, 19.12], [10.3, 8.285, 12.896], [8.5, 2.054, 15.551], [8.287, 4.873, 14.942], [9.303, 3.368, 14.91], [3.518, 2.153, 12.642], [4.167, 9.186, 14.322], [2.964, 8.07, 17.336], [7.502, 5.374, 16.778], [9.996, 5.496, 19.173], [9.044, 4.14, 17.134], [0.496, 3.476, 15.621], [2.241, 2.024, 15.98], [0.632, 8.295, 18.596], [1.365, 7.579, 16.735]]}, "structure_after_r2SCAN": {"cell_angstrom": [10.5, 10.5, 30.0], "elements": "Si O O Si O O Si O O O O O O O O O O O Si Si O Si O O O O Si Si O O Si O O Si Si O Si O Si Si O O O O Si Si O O O O O O O Si Si O O O Si Si Si O O Si O O O Si O O O Si O Hf Hf O Hf O O O Hf O O Hf O O O O O O Hf Hf Hf O O O O Hf O Hf Hf O O Hf Hf O O Hf O Hf Hf O Hf O Hf O Hf O O O O O Hf O O Hf O O O Hf O O O O O O O O O O O Hf O Hf O O Tm O O O O O Tm Mo O O O O O Mo Tm O O Mo O O O Tm O Mo", "tags": "11011001011100100110111101100100010001010000011110010010001101101000101011122212211221222112121122221112122112222112111122112212112121122122111211111111111111111111111111", "positions_angstrom": [[4.204, 9.279, 12.738], [3.6, 6.655, 9.827], [6.627, 9.704, 5.447], [9.184, 1.727, 11.796], [8.465, 6.472, 11.888], [6.718, 4.893, 7.641], [4.509, 2.993, 8.354], [5.894, 2.934, 9.182], [7.6, 8.615, 7.738], [10.085, 0.52, 12.373], [5.686, 6.063, 11.535], [6.499, 10.183, 9.838], [5.556, 5.339, 5.303], [1.045, 4.351, 5.964], [3.685, 9.918, 9.932], [8.348, 3.036, 8.304], [1.243, 9.675, 5.578], [7.52, 4.858, 10.118], [1.67, 4.707, 12.156], [0.204, 8.68, 6.354], [3.83, 7.929, 11.963], [6.227, 0.52, 11.263], [2.956, 10.408, 12.245], [0.519, 5.826, 12.414], [4.457, 6.346, 7.423], [7.683, 1.188, 11.59], [4.114, 6.481, 11.359], [7.862, 9.688, 6.524], [9.864, 2.401, 6.267], [1.344, 4.103, 10.664], [4.021, 10.445, 8.463], [7.293, 3.114, 5.856], [2.915, 6.08, 5.33], [0.902, 2.752, 9.923], [3.371, 5.82, 8.486], [4.822, 3.277, 6.774], [7.117, 3.914, 8.884], [8.988, 9.436, 9.799], [1.555, 5.878, 6.22], [7.187, 6.246, 10.907], [3.652, 4.265, 8.903], [3.831, 10.454, 5.343], [1.917, 5.953, 7.801], [3.85, 1.557, 8.553], [6.113, 4.17, 6.302], [2.362, -0.019, 10.706], [7.063, 7.561, 9.978], [1.85, 3.468, 13.168], [5.113, 1.66, 11.354], [1.891, 1.73, 6.196], [5.171, 9.845, 7.482], [2.003, 1.59, 10.512], [8.015, 0.734, 7.012], [0.844, 2.901, 6.7], [10.026, 6.983, 11.832], [9.223, 9.119, 5.846], [2.683, 10.059, 7.628], [0.941, 3.118, 8.314], [10.454, 8.788, 9.549], [7.492, 8.976, 9.342], [2.395, 0.167, 6.141], [3.186, 5.349, 12.06], [5.666, 9.855, 12.289], [8.362, 2.306, 6.833], [1.081, 9.634, 10.337], [4.749, 7.971, 5.424], [0.517, 7.113, 5.962], [4.431, 6.442, 5.809], [10.422, 7.315, 10.255], [0.293, 8.938, 7.961], [9.947, 2.249, 10.444], [5.069, 9.499, 5.883], [6.675, 0.262, 20.306], [5.62, 2.156, 20.358], [0.177, 2.261, 20.312], [2.817, 9.142, 22.638], [3.934, 7.393, 22.927], [5.299, 0.39, 24.399], [4.285, 7.431, 20.752], [2.815, 5.647, 22.638], [3.932, 0.392, 22.924], [-0.518, 2.965, 18.512], [6.217, 0.408, 16.273], [6.598, 9.136, 24.027], [2.817, 2.144, 22.636], [9.322, 7.5, 20.639], [8.067, 5.639, 22.638], [5.343, 2.136, 22.44], [7.742, 0.386, 24.449], [1.219, 5.948, 15.889], [8.469, 7.466, 18.498], [1.349, 9.14, 24.031], [0.214, 5.673, 20.38], [2.493, 3.894, 24.45], [9.137, 2.995, 12.868], [4.187, 3.842, 20.81], [7.742, 3.884, 24.448], [3.932, 3.895, 22.924], [7.746, 7.388, 24.455], [6.594, 2.135, 24.025], [5.61, 9.096, 20.388], [6.658, 5.15, 18.338], [1.416, 4.021, 20.529], [1.346, 2.142, 24.026], [0.065, 4.622, 17.252], [0.05, 3.893, 24.4], [8.068, 9.136, 22.638], [0.269, 9.005, 20.299], [4.353, 2.249, 18.789], [9.186, 7.388, 22.93], [9.182, 3.887, 22.925], [0.097, 9.131, 22.447], [6.597, 5.637, 24.027], [-0.573, 0.375, 20.647], [5.492, 5.626, 20.208], [2.498, 7.395, 24.457], [3.182, 0.45, 18.897], [6.69, 3.945, 20.543], [2.693, 0.666, 16.96], [4.189, 0.389, 20.799], [5.345, 9.134, 22.443], [5.305, 7.388, 24.401], [6.816, 0.244, 18.048], [1.889, 3.541, 17.264], [5.3, 3.891, 24.399], [1.346, 5.643, 24.03], [4.964, 9.711, 18.488], [0.093, 2.136, 22.442], [7.096, 2.122, 18.716], [8.106, 3.798, 19.048], [5.344, 5.638, 22.442], [1.383, 7.27, 20.72], [0.094, 5.636, 22.445], [9.33, 3.815, 20.832], [2.08, 9.447, 19.565], [2.492, 0.394, 24.449], [8.066, 2.135, 22.635], [8.525, 9.916, 14.42], [0.055, 7.387, 24.406], [0.051, 0.392, 24.4], [1.908, 1.824, 19.516], [2.847, 3.787, 19.091], [1.329, 5.676, 18.584], [9.182, 0.387, 22.925], [5.358, 5.034, 15.924], [3.618, 1.618, 14.544], [4.308, -0.028, 15.753], [9.551, 6.585, 16.806], [0.379, 8.581, 15.198], [0.48, 0.625, 14.817], [8.159, 9.37, 18.212], [7.023, 7.165, 16.755], [2.767, 7.31, 19.127], [10.104, 9.87, 13.897], [6.68, 7.408, 19.786], [4.01, 5.506, 18.886], [10.2, 8.337, 12.694], [7.827, 2.135, 15.094], [7.74, 4.971, 14.627], [8.739, 3.455, 14.653], [3.488, 2.151, 12.59], [4.062, 9.067, 14.276], [2.359, 8.062, 17.122], [6.901, 5.436, 16.459], [9.284, 5.516, 18.934], [8.365, 4.123, 16.828], [-0.096, 3.466, 15.426], [1.839, 2.166, 15.629], [-0.008, 8.21, 18.352], [0.753, 7.511, 16.563]]}, "notes_on_the_results": {"known_limit": "Where our DFT code holds a lanthanide's 4f shell in the core, it uses pslibrary's PAW files with an added f projector. That projector was set by agreement with VASP, so a repeat in VASP isn't wholly independent. "}, "run_times": ["melt and quench of 2 cells with the learned potential PET-MAD, 64 runs (170 atoms): 2,460 to 6,256 s each on 4 vCPUs (AMD EPYC, Intel Xeon).", "r²SCAN relaxation in our DFT code, 127 runs (170 atoms): 142 to 1,276 s each on 16 vCPUs (AMD EPYC, Intel Xeon).", "HSE06 single point in our DFT code, 4 runs (170 atoms): 620 to 1,234 s each on 16 vCPUs (AMD EPYC, Intel Xeon)."]}